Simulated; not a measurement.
{"formula": "AgCuTiSe3", "space_group": "P2_1/m", "property": "effective masses", "method": {"name": "r²SCAN without spin–orbit coupling or phonons, as the bare bands' conductivity masses, averaged over each edge's carriers at 300 K", "program": "The DFT code and BoltzTraP2 26.3.1"}, "notes": ["A carrier's mass is the harmonic mean over directions.", "The distance to the next band is the least at one k-point, among the states within 0.1 eV of the edge.", "Coordinates of k are in the reciprocal axes of the conventional cell.", "The remaining notes are on the crystal's structure and ground state.", "r²SCAN puts Cu's and Ag's filled d levels too high, so such a compound's gap is typically 0.6 to 1.1 eV too narrow, and can close."], "caution": "Some of these results are doubtful; see the notes after them.", "values": {"electron_mass_mₑ": 1.7, "electron_masses_by_direction_mₑ": {"along b": 0.76, "at 3° from [10−1]": 3.1, "at 2° from [101]": 7.7}, "electron_density_of_states_mass_mₑ": 3.5, "effective_density_of_conduction_states_at_300_K_per_cm3": 1.6e+20, "conduction_bottom_at": "near k = (0.23, 0, 0.29)", "distance_to_the_next_conduction_band_eV": 0.04, "hole_mass_mₑ": 0.43, "hole_masses_by_direction_mₑ": {"along b": 0.18, "at 5° from a": 0.9, "at 5° from the normal to the ab plane": 4.5}, "hole_density_of_states_mass_mₑ": 1.0, "effective_density_of_valence_states_at_300_K_per_cm3": 2.5e+19, "valence_top_at": "zone-boundary point k = (0.5, 0, −0.5)", "distance_to_the_next_valence_band_eV": 0.21}, "structure": {"cell": {"a": 8.539, "b": 3.679, "c": 8.394, "beta": 106.17}, "sites": [["Ag", "2e", 0.1318, 0.25, 0.103], ["Cu", "2e", 0.8938, 0.25, 0.4258], ["Ti", "2e", 0.3316, 0.25, 0.8034], ["Se", "2e", 0.0215, 0.25, 0.7283], ["Se", "2e", 0.6104, 0.25, 0.3755], ["Se", "2e", 0.6528, 0.25, 0.9609]], "relaxed_in": "r²SCAN", "starting_structure": "a calculated one from the Alexandria database"}, "ground_state": {"method": "r²SCAN", "program": "dft", "energy_above_hull_meV_per_atom": 46, "magnetic_order": "none"}, "notes_on_the_results": {"notes": ["The gap of these bands, 0.25 eV, is well under HSE06's with spin–orbit coupling, 0.72, so a light band's mass is probably too light."], "on_the_method": {"known_error": "These bands' gap is far from HSE06's, which our tests don't cover, and a light band's mass can then be off by a factor of two or more."}}, "run_times": {"this_property": ["r²SCAN single point with band energies, 6 runs (12 atoms, 90 k-points): from 9 s (bands at 64 k-points) to 55 s (bands at 144 k-points) on 16 vCPUs, summing to 2.3 min.", "r²SCAN single point with band energies (12 atoms, 90 k-points, bands at 1 k-point): 19 s on 4 vCPUs (AMD EPYC).", "BoltzTraP2, band interpolation and Boltzmann transport (12 atoms, 5 bands, 720 irreducible k-points): 42 s on 4 vCPUs (AMD EPYC).", "Together these used 41 vCPU-minutes."]}}